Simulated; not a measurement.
{"formula": "WSe2", "space_group": "P6_3/mmc", "property": "point defect", "of": {"defect": "Nb on W's site"}, "method": {"name": "HSE06 supercell at one k-point, with the atoms relaxed from where r²SCAN+rVV10 left them after a search in PBEsol, and corrected for its size, with r²SCAN+rVV10's changes of energy in a larger supercell of 114 atoms", "program": "VASP 6.6.1, with our DFT code for the band gap and the permittivities, and pydefect 0.10.1 for the correction", "known_error": "Only two deep acceptors' levels were checked, which were 0.06 and 0.13 eV deeper than measured; those tests had no larger supercell and no relaxation in the hybrid."}, "notes": ["Charges from +1 to −1 were calculated, in a supercell of 54 atoms whose images lie 9.9 Å apart. There, at one mean-value k-point, away from Γ, VASP relaxed ten defect structures with PBEsol, and then, with r²SCAN+rVV10, the best at each charge that the defect held. A relaxation stops, often at its first step in the second functional, once it is predicted to gain under 4 meV more in the first or 8 meV in the second, and that gain is counted. One that runs out of steps may have up to 50 meV left. The size correction (after Kumagai and Oba) uses a static permittivity of 6.4 to 14.6 by axis.", "Where Nb has a partly filled d or f shell, its levels are less sure, since its starting structures and spins are r²SCAN's, and a hybrid too can misplace such a shell.", "Only the nearest neighbours are listed, so longer bonds may be left out.", "The remaining notes are on the crystal's structure and ground state.", "The gap in r²SCAN+rVV10 is typically 20 to 30% too narrow, by our tests."], "caution": "Some of these results are doubtful; see the notes after them.", "values": {"host_band_gap_eV": 1.52, "stable_charges": [0, -1], "transition_levels": [{"charges": "0/-1", "above_valence_band_eV": null, "below_conduction_band_eV": null}]}, "structure": {"cell": {"a": 3.3, "c": 13.149}, "sites": [["W", "2c", "1/3", "2/3", 0.25], ["Se", "4f", "1/3", "2/3", 0.6233]], "relaxed_in": "r²SCAN+rVV10", "starting_structure": "a measured one from the Crystallography Open Database"}, "ground_state": {"method": "r²SCAN+rVV10", "program": "our DFT code", "energy_above_hull_meV_per_atom": 0, "magnetic_order": "none"}, "notes_on_the_results": {"notes": ["VASP then relaxed the perfect cell and three of the defect's structures in HSE06, on the same lattice but without dispersion forces. The perfect cell's atoms moved by up to 0.02 Å, which gained 0.13 eV, and the defect's structures were given the same moves beforehand. The valence-band top is the perfect cell's highest level, moved by r²SCAN's step from its k-point to the true top. The gap of 1.52 eV is HSE06's by our DFT code on r²SCAN's structure, plus the 0.02 eV by which relaxing widened it at the cell's k-point. These values leave out spin–orbit coupling, which narrows the ground state's gap by 0.08 eV.", "A carrier is widely spread in the hybrid. In so small a cell its exchange with itself and the size correction then make its level too deep, so that isn't settled. In our tests such acceptors came out 0.15 to 0.35 eV deeper than measured.", "With r²SCAN+rVV10, VASP also relaxed the states that are stable or nearly so in a larger supercell, of 114 atoms whose images lie 14.4 Å apart, and corrected them likewise. That changed their energies by −0.05 eV at +1, −0.05 eV at 0 and −0.05 eV at −1. HSE06 wasn't run in that cell, and its energies at those charges are given the same changes.", "As the Fermi level rises through the gap, the defect's charge goes from 0 to −1. (0/−1) isn't settled, and came out 0.20 eV above the valence-band top and 1.32 eV below the conduction-band bottom. No positive state was found to be stable in the gap (though the crossing (+1/0) lies only 0.09 eV inside the valence band).", "Counting from the valence-band top, the study from r²SCAN+rVV10's energies, in HSE06's gap of 1.50 eV on r²SCAN's structure, has (0/−1) shallow, about 0.093 eV from the valence-band top by a hydrogen-like model.", "At a charge of 0, with one unpaired electron, it has 6 Se at 2.55 Å, where W had 6 Se at 2.52 Å. At a charge of −1, it has 6 Se at 2.56 Å, where W had 6 Se at 2.52 Å.", "The defect's own relaxation in HSE06 gained 0.00 eV at +1, 0.00 eV at 0 and 0.00 eV at −1. At a charge of 0 a carrier has a wide orbital, which in so small a cell gains up to 0.12 eV too much by exchange with itself, so it may be bound that much less.", "The following capture's numbers are only for information, and aren't settled, since its level isn't. At a charge of 0 the defect can capture an electron from the conduction-band bottom, which frees 1.32 eV. The atoms then move, by 0.4 amu^½ Å in mass-weighted distance, and give 0.01 eV to phonons, so the emission peaks at 1.31 eV. They relax too little within the cell for the phonons' energy to be told from noise, but by a classical estimate the band is 0.05 eV wide at half its height at 300 K. The two states' parabolas cross 42.7 eV up, which is the classical barrier to capture without light. Any error in HSE06's gap passes into these energies."]}, "run_times": {"this_property": ["Our DFT code, r²SCAN single point, 2 runs (6 atoms): 4 s (363 k-points) and 6 s (98 k-points) on 4 vCPUs.", "Our DFT code, r²SCAN single point with band energies, 3 runs (6 atoms): from 4 s (98 k-points, bands at 27 k-points) to 15 s (243 k-points, bands at 4 k-points) on 4 vCPUs, summing to 28 s.", "Our DFT code, HSE06 single point with band energies (6 atoms, 128 k-points, bands at 3 k-points): 21 s on 16 vCPUs (AMD EPYC).", "Our DFT code, r²SCAN DFPT Γ-point phonons, permittivity and Born charges with their ground state (6 atoms, 128 k-points, 128-point k-mesh for the density and further k-points of its own for the field's response): 44 s on 4 vCPUs (AMD EPYC 9R45).", "pydefect, finite-size charge corrections, 16 runs: 2 to 4 s each on 4 vCPUs, summing to 38 s.", "Its runs, timed or not, include those on the perfect crystal, and the semilocal search for the defect's structures."]}}